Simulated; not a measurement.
{"formula": "Cu3NbS4", "space_group": "P-43m", "property": "the gap and the moments in a hybrid functional", "method": {"name": "a hybrid functional, starting from the crystal as relaxed in r²SCAN", "program": "dft", "settings": {"hybrid": "r2SCAN0"}, "run_in": "r²SCAN0", "as_run": ["The DFT code calculated the crystal as relaxed in r²SCAN, with no atom moved, in r²SCAN0, which has 25% exact exchange at every range, with the rest of exchange and correlation from r²SCAN."], "in_general": "Bands and any moments are made self-consistent in the hybrid from the ground state's magnetic order, with atoms held and without spin–orbit coupling. The less a crystal screens, the more exact exchange it needs. In our tests against 125 nonmagnetic solids' measured gaps, HSE06 was mostly nearer where PBE0 gave under 5 eV, which averaged 0.5 too wide. PBE0 was nearer above. Beyond 6.5 eV both fell short. The DFT code gives the levels and the moments, and our own scripts find the band edges among them."}, "notes": ["The DFT code calculated the crystal as relaxed in r²SCAN, with no atom moved, in r²SCAN0, which has 25% exact exchange at every range, with the rest of exchange and correlation from r²SCAN."], "values": {"band_gap_by_r²SCAN0_in_eV": 3.47}, "structure": {"cell": {"a": 5.485}, "sites": [["Cu", "3c", 0, 0.5, 0.5], ["Nb", "1b", 0.5, 0.5, 0.5], ["S", "4e", 0.2568, 0.2568, 0.2568]], "relaxed_in": "r²SCAN", "starting_structure": "a measured one from the Crystallography Open Database"}, "notes_on_the_results": {"notes": ["Band gap (r²SCAN0): 3.47 eV, indirect, from R to X. The least direct gap is 3.97 eV, at a point near k = (0.5, 0.5, 0.3). r²SCAN's own gap is 1.83 eV, and its least direct gap is 2.26 eV. Here k is in the reciprocal axes of the conventional cell."]}, "run_times": {"this_calculation": ["r²SCAN0 single point with band energies (8 atoms, 54 k-points, bands at 6 k-points): 18 s on 16 vCPUs (AMD EPYC)."]}}